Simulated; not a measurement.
{"formula": "V4AuGeN2", "space_group": "P-6m2", "property": "magnetocrystalline anisotropy and orbital moments", "method": {"name": "r²SCAN with spin–orbit coupling, in the projected form, by second variation, summed by tetrahedra", "program": "dft", "known_error": "On 20 ferromagnetic metals in our tests, given their measured structures and orders, it had the measured easy direction for 16 and the anisotropy constant within a factor of two for 10, but another order can reverse its sign. r²SCAN has no unique form for spins that can tilt. On 60 random magnets with small cells, in the DFT code but with smearing, older PAW data and coarser k-meshes, the spin–orbit part in its multicollinear form, which we trust less, differed from the projected form's by a median of 21%, and had the other sign for 6. In the projected form, second variation came within 10% of self-consistent runs for 56 of the 58 of those that had both."}, "notes": ["In the calculated order, spins are opposed in all of the V1–V2 pairs at 2.69 Å and in none of the V1–V1 pairs at 2.98 Å. An element's sites are numbered as they come in the structure. The real crystal's pattern can be another.", "With so heavy an element, second variation can be a third off a self-consistent result.", "The anisotropy is for 0 K, and includes the dipolar energy. We haven't tested the orbital moments against measurements.", "The remaining notes are on the crystal's structure and ground state.", "r²SCAN can give a metal moments that are too large, or that the real one lacks, and can choose the wrong order."], "values": {"anisotropy_constant_MJ_per_m3": -1.19, "anisotropy_energy_meV_per_magnetic_atom": -0.18, "easy_plane_at_right_angles_to": "c", "direction_is_clear_of_the_k_point_error": true, "orbital_moments_μB": {"spins along c": {"V1": -0.012, "V2": -0.007, "Au": 0.026}, "spins along a": {"V1": -0.009, "V2": -0.008, "Au": 0.018}}}, "structure": {"cell": {"a": 2.981, "c": 12.611}, "sites": [["V", "2g", 0, 0, 0.3399], ["V", "2h", "1/3", "2/3", 0.1761], ["Au", "1a", 0, 0, 0], ["Ge", "1d", "1/3", "2/3", 0.5], ["N", "2i", "2/3", "1/3", 0.2567]], "relaxed_in": "r²SCAN", "starting_structure": "a calculated one from the Open Quantum Materials Database"}, "ground_state": {"method": "r²SCAN", "program": "dft", "energy_above_hull_meV_per_atom": 77, "magnetic_order": "ferrimagnetic"}, "notes_on_the_results": {"notes": ["Spin–orbit coupling is added to the collinear state by second variation. In r²SCAN the spin moments within atomic spheres are V1 −0.91, V2 0.90, Au 0.09, Ge 0.04 μB.", "The spins lie in the plane at right angles to c. Along c they cost 0.181 meV per magnetic atom more, so K = −1.19 MJ/m³, to within about 0.10 from the k-points and how they are summed.", "In meV per magnetic atom, the energy along a less that along c is made of −0.130 from spin–orbit coupling in second variation with smearing, −0.030 from removing the smearing and −0.021 from the dipolar fields between the atoms (without a sample's shape). Half the change in each element's spin–orbit energy is V +0.027, Au −0.110, Ge +0.006, N +0.000. That splits what two elements cause together equally between them, and would add up to the first part if second order were exact. Here the shares add up to −0.078, which is far from it, so they are at best a rough guide to which element causes the anisotropy.", "Orbital moments are means over a site's atoms, projected on orthogonalised (Löwdin) atomic orbitals, in second variation, and positive where parallel to the atom's spin.", "The dipolar part is summed over the spin density of the run without spin–orbit coupling. It leaves out each atom's field on itself, taking an atom to be all the points that lie nearest to it. With touching spheres as the atoms, it would be −0.019 meV per magnetic atom, in place of −0.021.", "In its projected form, r²SCAN sees the spin density only along the direction that is being tested, so a tilt of the spins away from that direction has no exchange field.", "The finest k-mesh has 11,907 points. The directions' energies are summed on it by tetrahedra, which have no smearing but converge more slowly with the k-mesh. The density, the spin and orbital moments and the elements' shares have a Gaussian smearing of 0.1 eV. The PAW data and the cutoff, of 561 eV, are the defaults of the DFT code."]}, "run_times": {"this_property": ["r²SCAN single point (8 atoms, 441 k-points, spin-polarised): 36 s on 4 vCPUs (Intel Xeon).", "NumPy and SciPy, dipolar sum over the spin density: 6 s on 4 vCPUs (Intel Xeon).", "r²SCAN single point with force-theorem magnetic anisotropy, continued from the converged state, 2 runs (8 atoms, 441 k-points, spin-polarised): 4.2 min (3,528-point k-mesh for the non-self-consistent bands) and 8.3 min (11,907-point k-mesh for the non-self-consistent bands) on 4 vCPUs (Intel Xeon).", "Together these used 53 vCPU-minutes."]}}